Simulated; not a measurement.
{"formula": "FeGe", "space_group": "P2_13", "property": "sound speeds, the Debye temperature, and rough estimates of the thermal conductivity", "method": {"name": "Christoffel's equation for sound, starting from the crystal as relaxed in RPBE", "program": "dft", "run_in": "RPBE", "by_quantity": ["Debye temperature, longitudinal speed of sound, transverse speed of sound: RPBE, from the elastic constants"], "in_general": "The elastic constants, from strained cells in the ground state's own method, give the speeds and the Debye temperature. Cahill's model gives the conductivity of a glass, and Slack's formula a rough one for the crystal, with no scattering calculated and the anharmonicity guessed from Poisson's ratio. In our test on 51 measured crystals, with r²SCAN's elastic constants, Slack's was typically off by a factor of 2.6, either way. The ground state's own program gives the stresses. Our own scripts fit the elastic constants to them, and apply the published formulas."}, "structure": {"cell": {"a": 4.703}, "sites": [["Fe", "4a", 0.1159, 0.1159, 0.1159], ["Ge", "4a", 0.4083, 0.4083, 0.4083]], "relaxed_in": "RPBE", "starting_structure": "a measured one from the Crystallography Open Database"}, "values": {"longitudinal_sound_speed_of_a_polycrystal_in_km/s": 5.45, "shear_sound_speed_of_a_polycrystal_in_km/s": 3.05, "Debye_mean_of_the_sound_speeds_in_km/s": 3.39, "highest_sound_speed_in_any_direction_in_km/s": 5.64, "lowest_sound_speed_in_any_direction_in_km/s": 2.72, "acoustic_impedance_of_a_polycrystal_in_MRayl": 44.7, "Debye_temperature_from_the_elastic_constants_in_K": 429, "least_lattice_thermal_conductivity_at_300_K_by_Cahill's_model_in_W/(m_K)": 1.02, "lattice_thermal_conductivity_at_300_K_by_Slack's_formula_in_W/(m_K)": null}, "notes_on_the_results": {"notes": ["Sound, from the elastic constants by the DFT code's RPBE: in a polycrystal 5.45 km/s lengthwise and 3.05 in shear, from a bulk modulus of 142 GPa, a shear modulus of 76.3 GPa and a density of 8.20 g/cm³. Its acoustic impedance is 44.7 MRayl.", "The three waves' speeds in km/s are 5.21, 3.30 and 3.30 along a. Over all directions they range from 2.72 to 5.64.", "Debye temperature: 429 K, from a mean speed of 3.39 km/s, which is over the single crystal's directions and weights the slowest waves most.", "Cahill's model gives 1.02 W/(m K) at 300 K for the conductivity that its lattice would have as a glass, which is roughly the least that it could have.", "In RPBE it is a metal, whose electrons carry and scatter heat, so Slack's estimate is left out."]}, "run_times": {"this_calculation": ["RPBE relaxation in a fixed cell for the elastic constants, 3 runs (8 atoms, 15×15×15 k-mesh, spin-polarised): from 33 s (2 steps) to 8.1 min (4 steps) on 16 vCPUs, summing to 16 min."]}}